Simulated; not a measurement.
{"formula": "LaCo2Zn2", "space_group": "C2/m", "property": "Bader charges", "method": {"name": "r²SCAN, with Bader's analysis of the density", "program": "our DFT code", "known_error": "In our tests on over 100 crystals, our DFT code's and VASP's mean charges of an element differed by 0.01 e in the median, and by about 0.3 e at most, in perchlorates, where our DFT code's match a calculation with all the electrons."}, "notes": ["A Bader charge is not an oxidation state: in a salt it's usually smaller, and in an alloy it also counts how the atoms share the space.", "Our own script averages the atoms' charges, and gives any maximum of the density on a bond between two like atoms of a non-metal or metalloid to those atoms.", "Electrons between the atoms, as in an electride, count as an atom's unless the density has a maximum there.", "The remaining notes are on the crystal's structure and ground state.", "r²SCAN puts the magnetic metals Cr, Fe and Co too low in energy beside many of their compounds, so one that has been made can seem unstable, most of all where that element is among its competing phases.", "r²SCAN can give a metal moments that are too large, or that the real one lacks, and can choose the wrong order."], "values": {"mean_charges_e": {"La": 1.41, "Co": -0.51, "Zn": -0.19}, "mean_basin_volumes_Å3": {"La": 23.2, "Co": 15.5, "Zn": 18.9}}, "structure": {"cell": {"a": 10.088, "b": 3.981, "c": 4.737, "beta": 104.99}, "sites": [["La", "2a", 0, 0, 0], ["Co", "4i", 0.261, 0, 0.8951], ["Zn", "4i", 0.3292, 0, 0.4316]], "relaxed_in": "r²SCAN", "starting_structure": "a calculated one from the Alexandria database"}, "ground_state": {"method": "r²SCAN", "program": "our DFT code", "energy_above_hull_meV_per_atom": 157, "magnetic_order": "antiferromagnetic"}, "run_times": {"this_property": ["Our DFT code, r²SCAN single point with Bader charges (10 atoms, 512 k-points, spin-polarised): 65 s on 16 vCPUs (Intel Xeon)."]}}